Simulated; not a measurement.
{"film": "amorphous Ga–Zn oxide (Ga:Zn = 1:2)", "defect": "one H in an oxygen vacancy", "method": "Plane-wave PAW DFT in VASP 6.6.1, with the potentials In_d, Ga_d_GW, Zn, O and H, at 450 eV, in a periodic amorphous cell of about 72 metal atoms, made self-consistent at the one k-point (¼, ¼, ¼). Each run begins with a rough one in PBEsol, which in a charged cell gives a BRMIX warning, as it starts from neutral atoms. Every run is a single point at a structure that r²SCAN relaxed in our DFT code, in a cell that a learned potential had quenched. A defect's structure is a minimum from a search about one site. It needn't be the lowest there, nor its charge the stable one. The cell has one defect for about 100 O, and a uniform background cancels any charge. Its O are matched to the perfect film's by the least movement, which also names any vacant site, and a distance from the defect is from the nearest of that site and its H. r²SCAN and LAK are meta-GGAs, and HSE06 is a screened hybrid. A quadrupole coupling, as NMR sees it, is C_Q = eQV_zz/h, where V_zz is the largest principal value in size of the electric field gradient at the nucleus, with the atoms at rest and no spin. η is that tensor's asymmetry, from 0 to 1, and near 1 the sign of C_Q means little. Q is 2.85783 for ²H, −25.58 for ¹⁷O, 772 for ¹¹⁵In, 107 for ⁷¹Ga and 122 for ⁶⁷Zn, in mb (Pyykkö, Mol. Phys. 116, 1328, 2018), the last good to 8%. The cores are frozen, so their polarisation is left out. The atoms described are any H, any hydroxyl's O, the nearest metal to any H on metal and, where electrons are trapped, the nearby metal or pair of metals whose spheres gain most s electrons in r²SCAN. Beside an H, those must also match the metals that hold the electrons in our DFT code. If that leaves no O or no metal, the most changed one is added, which is that within 4 Å whose 1s level the defect moves most, up or down. In, Ga and Zn count as bonded to O within 2.65, 2.35 and 2.5 Å, and to H within 2.45, 2.2 and 2.25, and H to O within 1.3.", "film's_making": "The film is modelled by 7 cubic, periodic and stoichiometric cells of 156 atoms, with no surface and no hydrogen of their own. A learned potential cooled each from a melt, at 30 K/ps from 1,900 to 700 K, at no pressure. Most compositions were cooled more slowly, but those like this one then tend to crystallise. 1 more of this film's cells was dropped for beginning to crystallise. r²SCAN relaxed the cells to zero pressure, though a cube keeps a shear stress of about 1 GPa, and aged them: it put a vacancy (neutral, and +2) or a proton at each O, or a hydride beside each metal atom, relaxed, undid that and relaxed again, and kept any form that was over 0.04 eV lower with no O–O or metal–metal bond. A wider search can still find lower ones. A sputtered or ALD film isn't made so, and its structure may differ.", "known_errors": "Against PySCF's r²SCAN with all electrons in 11 small molecules, the gradients at In, Ga and Zn were on average 10 to 12% too small with the usual potentials, and 2 to 4% with semicore ones, which free the next s and p shells. With either they were about 4% too small at O, and 3% too large at H. In four cells of amorphous InGaZnO₄, semicore potentials raised In's by 10%, Ga's by 9% and Zn's by 4%. No value here is corrected for that. In five defects' cells with the usual potentials, a cutoff of 600 eV or four k-points moved an element's in r²SCAN by under 1% on average. No larger cell was tried, and no second code has repeated a film.", "lab_check": "Against seven measured couplings of Zn, Ga and O in crystalline oxides and hydroxides, r²SCAN's median miss was 20%, which misses our bar of 15%, LAK's 20% and HSE06's 18%. r²SCAN's were 20 to 26% too small at three Ga, 43% at the one Zn, and up to 17% too large at three O. With semicore potentials, which we tried afterwards, its median miss was 18%. We found none at In or H, or in a film.", "series": "Quadrupole couplings: single H atoms in oxygen vacancies in amorphous Ga–Zn oxide (Ga:Zn = 1:2)", "cell": {"name": "cell 5, site 116", "atoms_with_no_defect": "Ga24 Zn48 O84", "side_Å": 12.67, "film's_density_g/cm³": 5.14}, "charge": "−1", "hydrogen_is": "H on metal", "metals_about_the_vacant_site_in_the_perfect_film": "Ga2Zn", "atoms_within_4_Å_of_the_defect_or_described_below,_by_their_numbers_in_this_cell,_xyz_in_Å": "the vacant site: 0.75 0.72 -0.31; H 155: 0.00 0.00 0.00; Ga 13: -0.04 0.27 1.55; Zn 46: 2.41 1.26 -0.58; Zn 35: -1.52 -0.53 -0.98; Ga 1: 0.60 1.21 -2.16; O 96: -1.00 -1.36 1.98; O 84: -0.74 -2.27 -1.11; Zn 52: -0.05 -2.59 0.78; O 132: -1.25 0.81 -2.31; O 130: -1.54 1.25 1.97; O 76: 1.51 0.40 2.48; O 142: 1.42 -0.41 -2.92; O 87: -3.02 -0.40 0.12; O 148: 1.46 3.77 -0.65; O 139: 0.64 2.93 2.13; O 151: 3.90 -0.07 -0.85; O 114: 3.37 2.30 0.99; Zn 33: 0.72 -2.23 -2.39; O 116: 1.78 -2.48 1.40; Ga 20: 1.96 3.56 1.11; Ga 18: -2.78 -0.31 2.04; O 122: 3.30 2.23 -2.32; Zn 48: 3.37 -0.72 -2.62; O 103: 0.67 2.20 -3.83; Zn 47: 1.97 -1.38 3.01; Zn 62: -1.21 3.34 1.90", "about_this_form": ["A wider search in r²SCAN has since found a lower form at this site and charge.", "Its H is bonded as at charge +1, and metals nearby trap the two further electrons. Except in Ga-rich films with no In, such forms nearly always lie over their site's form at +1 in HSE06, even with the Fermi level at the conduction edge."], "nuclei": [{"nucleus": "²H of atom 155", "is": "an H on metal", "neighbours_(and_how_many_O_each_metal_has)": "Ga at 1.58 Å (3 O), Zn at 1.89 Å (3 O); nearest O at 2.60 and 2.63 Å", "C_Q_MHz": {"r²SCAN": 0.076, "LAK": 0.079, "HSE06": 0.077}, "η": {"r²SCAN": 0.19, "LAK": 0.19, "HSE06": 0.2}}, {"nucleus": "¹⁷O of atom 139", "is": "the most changed O within 4 Å", "neighbours_(and_how_many_O_each_metal_has)": "Ga at 1.78 Å (4 O), Zn at 1.91 Å (4 O), Zn at 1.94 Å (5 O)", "from_the_defect_Å": 3.29, "in_the_perfect_film": "Ga at 1.83 Å (4 O), Zn at 1.97 Å (4 O), Zn at 1.97 Å (5 O), Ga at 2.14 Å (5 O)", "moved_from_there_Å": 0.27, "in_the_perfect_film_in_r²SCAN": {"C_Q_MHz": 1.8, "η": 0.91}, "C_Q_MHz": {"r²SCAN": 4.17, "LAK": 3.9, "HSE06": 4.31}, "η": {"r²SCAN": 0.62, "LAK": 0.64, "HSE06": 0.64}}, {"nucleus": "⁷¹Ga of atom 13", "is": "the nearest metal to an H on metal", "neighbours": "O at 1.81, 1.84 and 1.94 Å; H at 1.58 Å; nearest metal Ga at 2.85 Å", "from_the_defect_Å": 1.58, "in_the_perfect_film": "O at 1.84, 1.88, 1.90, 2.00 and 2.14 Å; nearest metal Zn at 2.73 Å", "moved_from_there_Å": 0.45, "in_the_perfect_film_in_r²SCAN": {"C_Q_MHz": -23.5, "η": 0.36}, "C_Q_MHz": {"r²SCAN": 27.0, "LAK": 27.2, "HSE06": 27.8}, "η": {"r²SCAN": 0.46, "LAK": 0.46, "HSE06": 0.49}}, {"nucleus": "⁷¹Ga of atom 1", "is": "a metal with a share of the trapped electrons", "neighbours": "O at 1.90, 1.94 and 1.97 Å; nearest metal Zn at 2.40 Å", "from_the_defect_Å": 1.92, "in_the_perfect_film": "O at 1.86, 1.86, 1.91 and 1.92 Å; nearest metal Zn at 3.03 Å", "moved_from_there_Å": 0.17, "s_electrons_gained_in_r²SCAN": 0.18, "in_the_perfect_film_in_r²SCAN": {"C_Q_MHz": 22.7, "η": 0.71}, "C_Q_MHz": {"r²SCAN": -27.4, "LAK": -28.8, "HSE06": -28.9}, "η": {"r²SCAN": 0.26, "LAK": 0.25, "HSE06": 0.26}}, {"nucleus": "⁶⁷Zn of atom 46", "is": "a metal with a share of the trapped electrons", "neighbours": "O at 2.02, 2.12 and 2.18 Å; nearest metal Ga at 2.40 Å", "from_the_defect_Å": 1.76, "in_the_perfect_film": "O at 1.90, 1.96, 2.02 and 2.07 Å; nearest metal Ga at 2.73 Å", "moved_from_there_Å": 1.2, "s_electrons_gained_in_r²SCAN": 0.09, "in_the_perfect_film_in_r²SCAN": {"C_Q_MHz": 24.3, "η": 0.88}, "C_Q_MHz": {"r²SCAN": -23.4, "LAK": -24.4, "HSE06": -25.0}, "η": {"r²SCAN": 0.53, "LAK": 0.53, "HSE06": 0.5}}], "other_atoms_within_4_Å": {"columns": "the atom (and its neighbours), its distance from the defect in Å, C_Q in MHz in the perfect film in r²SCAN, the same here in r²SCAN, LAK and HSE06, and η here in r²SCAN", "rows": ["Zn 35 (3 O and 1 H, was 4 O) 1.89 29.6 39.5 39.8 39.7 0.12", "O 96 (Ga2Zn2) 2.60 3.02 2.78 2.66 2.88 0.20", "O 84 (GaZn3) 2.63 1.82 -1.47 -1.37 -1.54 0.66", "Zn 52 (4 O) 2.71 18.0 -17.4 -17.5 -18.2 0.87", "O 132 (Ga2Zn) 2.75 4.86 4.64 4.23 4.90 0.84", "O 130 (Ga2Zn2) 2.79 1.99 2.33 2.16 2.45 0.42", "O 76 (GaZn2, was GaZn3) 2.91 2.40 3.29 -3.18 3.45 1.00", "O 142 (GaZn3) 2.92 -1.84 -1.53 -1.48 -1.59 0.66", "O 87 (GaZn3) 3.05 -2.29 2.22 2.10 2.32 0.78", "O 148 (Ga3) 3.14 4.54 5.37 5.15 5.54 0.13", "O 151 (GaZn3) 3.29 2.35 -2.93 -2.71 -3.10 0.68", "O 114 (Ga2Zn2) 3.32 2.46 -1.60 -1.51 -1.66 0.42", "Zn 33 (4 O) 3.35 14.1 -15.3 -15.5 -15.9 0.52", "O 116 (GaZn2) 3.36 5.02 5.36 4.94 5.55 0.38", "Ga 20 (4 O) 3.40 -7.1 -11.8 -11.8 -12.5 0.80", "Ga 18 (6 O) 3.46 -16.8 -14.8 -14.9 -15.4 0.60", "O 122 (GaZn3, was GaZn2) 3.58 3.56 3.46 3.34 3.60 0.23", "Zn 48 (4 O) 3.78 33.1 37.6 38.2 38.0 0.52", "O 103 (GaZn3) 3.82 3.02 2.33 2.27 2.39 0.45", "Zn 47 (4 O) 3.86 17.2 18.2 18.5 18.5 0.09", "Zn 62 (4 O) 3.94 33.6 31.4 32.0 32.3 0.28"]}, "run_times": ["r²SCAN ground state, with core levels and field gradients, in VASP, 2 runs (156 atoms): 606 to 722 s each on 16 vCPUs (AMD EPYC).", "LAK ground state, with core levels and field gradients, in VASP (156 atoms): 404 s on 16 vCPUs (AMD EPYC).", "HSE06 ground state, with core levels and field gradients, in VASP (156 atoms): 2,953 s on 16 vCPUs (AMD EPYC)."]}